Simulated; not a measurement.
{"title": "Selective deposition: MoO₂Cl₂ [dichlorodioxomolybdenum] on a layer of the inhibitor BuSH [butanethiol] on amorphous Ta₂O₅ with 4.7 OH per nm²", "layer": {"each_molecule_binds_by": "BuSH + OH* → C₄H₉S* + H₂O", "molecules_in_the_full_cell": 4, "molecules_per_nm2": 3.1, "note": "The layer is taken as given here, whether or not it would form and last at a process's temperature."}, "notation": "A star marks what is bound to the surface, and an inhibitor's group is written as its formula in square brackets.", "series": [{"series": "Selective deposition: MoO₂Cl₂ [dichlorodioxomolybdenum] on a layer of BuSH [butanethiol] on each surface", "what_changes": "the surface"}, {"series": "Selective deposition: each precursor on a layer of BuSH [butanethiol] on amorphous Ta₂O₅ with 4.7 OH per nm²", "what_changes": "the precursor"}, {"series": "Selective deposition: MoO₂Cl₂ [dichlorodioxomolybdenum] on a layer of each inhibitor on amorphous Ta₂O₅ with 4.7 OH per nm²", "what_changes": "the inhibitor"}], "method": {"slab": "The slab was cut from a glass that the learned potential PET-MAD-S 1.6 quenched from the melt, and that r²SCAN+rVV10 relaxed to zero stress. Its lower part is held, and carries three split water molecules. That potential placed the water, and annealed the slab, and r²SCAN+rVV10 then chose among several forms. Learned potentials proposed the layer's packing. For this record DFT relaxed all but the 49 held atoms of the slab's 150 (Ta₂₄C₁₆H₄₄S₄O₆₂), in a periodic cell of 11.13 by 11.42 Å at 92° (1.27 nm²) that is 30 Å high. Those atoms and that height are the full layer's.", "dft": "Plane-wave PAW DFT, with a cutoff of 540 eV (around which the plane waves fade out), the Γ point alone, Gaussian smearing of 0.01 eV and a dipole correction. Each gas is one molecule in a box, at the same cutoff. Structures were converged on r²SCAN+rVV10's own forces, to 0.05 eV/Å, or at worst 0.1, unless a doubt says otherwise, by our optimiser, in which a learned potential only chooses the next point. Each energy is then a single point with a search for lower electronic states, magnetic ones included. The values in HSE06-D3(BJ), optB88-vdW, rev-vdW-DF2 and ωB97M-V are such single points on r²SCAN+rVV10's structures, and not those methods' own minima or saddles.", "search": "The structures were proposed by the potential PET-MAD (PET-MAD-S 1.6, learned from r²SCAN without spin), with D3(BJ) added. For binding, the whole precursor was dropped on the layer from up to 32 starts, and the lowest were briefly annealed with the layer. A reaction's own start counts as bound too, unless the potential's way in to it has a hump that would hinder it. A lower start behind such a hump is noted, or listed as a reaction if it binds by over 1.8 eV. Each search's energies count from the lowest, in DFT, of a few forms of the layer alone, among them any lower one that it had itself made. These reactions were searched, unless a note says otherwise: the sort that is fastest on the clean face and up to two others, at the roomiest places that the layer leaves, and the likeliest of a few sorts of attack on the inhibitor. For each, the precursor was lowered into the layer from up to 32 starts, held with its bonds half made, and annealed. The lowest structures were climbed to saddles, or scanned along those bonds. Where the top was low, the precursor was also drawn back out by stages, to look for a higher point on its way in. DFT then converged the best path's top and its products, but didn't follow the path between them. A saddle has a negative curvature in DFT along the reacting bonds, and may have soft unstable motions besides. Where none was reached, the top is a structure that springs held, without the springs' energy, which can lie above or below the true saddle. Where the way in has a top too, the values are for the one whose free energy at 500 K is estimated to be higher, and each rate takes whichever is higher by its own method and temperature. A second learned potential also annealed some of the best structures, and its structure is used where DFT found that clearly lower. A lower pose or path, or another reaction altogether, may exist.", "states": "All of these are r²SCAN+rVV10's, unless a key names another method. An atom's number is its place in the cell, and a bonded neighbour is any atom within about 1.3 times the sum of the covalent radii, which at a saddle can be a mere contact. Energies count from the surface before the step, with any arriving gas far away. A slab's gap and edges are those of the whole thin slab at its k-points, surface states and underside included, so they aren't the material's own. The dipole is the whole cell's, and is positive where its positive end is on top. The room above a site is the mean distance to the inhibitors' nearest heavy atom from points 1.5, 3 and 4.5 Å above it, each counted up to 6 Å. Positions are those of the precursor and the atoms that hold it, with the vacuum along +z.", "rates": "Rates are by transition-state theory, from each named method's energies on r²SCAN+rVV10's structures, with a value for each temperature. The spread is the range of the methods' logarithms. rev-vdW-DF2 and optB88-vdW are close kin, so their agreement shows little. Gases are ideal, with their translation, rigid rotation, symmetry number and spin. Calculated vibrations are r²SCAN+rVV10's harmonic ones, of the whole molecule and of the surface's light atoms that it engages. A small imaginary one counts as real, and any under 50 cm⁻¹ is raised to that. Estimated vibrations come from a rule of ours, which turns a gas's rigid motions into soft vibrations and is fitted to calculated ones, so their prefactors are only typical ones. On 919 calculated states, most of them outside that fit, it misses the free energy's thermal part by 12% on average (about 13-fold in a rate at 280 °C), and by far more with bulky ligands, so it's shifted to match a like calculated state where there is one. Every site is taken to cover 0.2 nm², to match the calculated one, to ignore its neighbours and to trap each molecule that strikes it while it's empty. Desorption follows from that by detailed balance. “At once” marks a constant over kT/h, about 10¹³ s⁻¹, where this theory fails and no spread is given. A reaction's rate is how fast an unreacted site is converted for good, if that were its only reaction. A product can fall back until its by-product leaves, or until a further step uses it up, which is assumed to take a second. Only the time that a site spends unreacted is counted, so a rate can exceed that step's. The rate includes the wait for a molecule, so it can't exceed the collisions, and methods that all reach that limit may still differ on the barrier. Tunnelling, other conformers and a weakly bound molecule's free gliding are left out, so the spread isn't the whole error. These are single steps on an ideal face, and not rates of growth."}, "known_errors": ["This method's transition states missed our check against measurements: r²SCAN+rVV10 put 18 of 19, mostly of small molecules on silicon and metals, lower against the gas than experiments do, and was off by 0.38 eV on average (76% of their mean size, or 3.7 decades in a rate at 250 °C), and rev-vdW-DF2 by 0.30 eV (59%). A second check judged r²SCAN+rVV10's mean errors by pass marks that we fixed beforehand. Its measurements are mostly of small molecules, and its desorptions mostly of weakly bound ones, near 200 K. The 55 free-energy barriers to desorption from metals were 22% off, mostly too high, which passes, but is no better than guessing one value for all (rev-vdW-DF2 was 30% off, mostly too low, and misses). Without Au and Ag r²SCAN+rVV10's error is 32%, which would miss. The 31 on bare oxides and graphite were 18% off, which passes (rev-vdW-DF2 was 29% off, and misses). The 20 prefactors of desorption were 1.5 decades off, mostly too high, which only just passes, but is no better than guessing one value for all. The 16 free-energy barriers to a first reaction on metals were 26% off, mostly too low, which misses (rev-vdW-DF2 was 26% off, mostly too low, and misses). The 14 free-energy barriers to a layer's decomposition on metals were 51% off, mostly too high, which misses, and is no better than guessing one value for all (rev-vdW-DF2 was 50% off, and misses). The worst was four times too high, in a perfect layer that left its fragments no free site, and 3 more layers gave no value. The 10 chances that a precursor reacts at a collision were 4.2 decades off, too high in 8, which misses, and is no better than guessing one value for all (rev-vdW-DF2 was 4.0 decades off, too high in 8, and misses). About half of those references are our estimates from the dose that saturates a face, whereas the calculation is for its best site. The 12 chances that H₂ or CH₄ reacts at a collision with a metal were 1.6 decades off, too high in 12, which passes (rev-vdW-DF2 was 1.0 decades off, too high in 10, and passes). The 43 full layers' densities were 27% off, which misses. On metals the outcome was right for 42 of 43 molecules that react on heating, and 18 of 27 that leave whole, which misses. Another 5 of its slowest cases hadn't ended. No rate was checked for a precursor of Mo, Ru or Hf, on a native oxide, or for any precursor on a layer.", "The layer is one packing in a small periodic cell, on an ideal slab, and a missing molecule repeats in every cell. A real layer has a range of gaps, and boundaries and dirt, and can spread aside to make room. A co-reactant can also change it, as by hydrolysing a silane's remaining ligands. So these numbers don't say whether a real film grows. No barrier in a layer has been checked against a measurement.", "Forty cases on layers were searched again, from another seed and with twice the effort. In r²SCAN+rVV10, 76 bound states moved by 0.06 eV on average (5% of the binding), and three were lower by 0.2 to 0.9 eV. 126 reactions' tops moved by 0.15 eV (13% of their mean distance from the gas's level): 12 were lower by 0.2 to 1.3 eV, and 14 higher by 0.2 to 1.0. So the fastest rate at 250 °C moved over a hundredfold on 17 of 75 faces. Both searches share their potentials and their rules for sites, and can miss the same path.", "Outside the rates, energies are electronic ones, extrapolated to no smearing, with no zero-point, thermal or entropy terms and no spin–orbit coupling. They hold for this slab and coverage, and the slab's size wasn't varied for this case.", "These are calculated steps on ideal slabs, and no forecast of whether or where a film grows, even where the methods agree. A rule that we built on such steps called 22 of 50 published cases of selective deposition rightly (44%), where always saying “no selectivity” gets 25.", "The Ta₂O₅ slab isn't in its lowest form. The values here count from the slab as it was prepared, unless they say otherwise."], "doubts": ["This is one patch of 1.3 nm² of one glass, whose sites differ from each other and from other patches'."], "on_the_full_layer": {"the_layer_alone": {"room_above_the_roomiest_site_Å": 3.6, "gap_eV": {"r²SCAN+rVV10": 2.07, "HSE06-D3(BJ)": 2.84}, "band_edges_from_the_vacuum_eV": {"r²SCAN+rVV10": {"highest_filled": -5.35, "lowest_empty": -3.27}, "HSE06-D3(BJ)": {"highest_filled": -5.81, "lowest_empty": -2.97}}, "dipole_e_Å": 0.17}, "binding": {"value": {"quantity": "adsorption energy of the whole precursor, which is negative where it binds", "eV": {"r²SCAN+rVV10": -0.99, "HSE06-D3(BJ)": -1.14, "optB88-vdW": -0.92, "rev-vdW-DF2": -0.74, "ωB97M-V": -1.01}, "agreement": "The slab's 5 methods with dispersion agree on the sign, and span 0.40 eV, or 40% of r²SCAN+rVV10's value."}, "held_by": "bonding of its Mo to an inhibitor's S, hydrogen bonding of its Cl to the face's H and hydrogen bonding of its O to the face's H", "shortest_distances_Å": {"its O to the face's H": 1.92, "its Cl to the face's H": 2.13, "its Mo to an inhibitor's S": 2.51}, "height_of_its_Mo_above_the_undisturbed_layer's_highest_heavy_atom_Å": -1.6, "bader_charge_of_the_bound_molecule_e": -0.33, "changes_among_the_surface's_own_bonds": "Ta62–O82 parted"}, "reactions": [{"sort": "exchange of its Cl with the face's O–H", "equation": "O–H* + MoO₂Cl₂ → O–MoO₂Cl* + HCl"}, {"sort": "addition of the face's O–H to its oxo ligand", "equation": "O–H* + MoO₂Cl₂ → O–MoOCl₂(OH)*", "outcome": "Its products didn't keep their bonds as DFT relaxed them."}, {"sort": "an attack at the S that anchors the inhibitor, with a ligand going to the face's Ta", "equation": "[C₄H₉S]* + MoO₂Cl₂ → Cl* + [C₄H₉S]MoO₂Cl", "outcome": "DFT converged a saddle, which in the learned potential leads from the whole precursor to the products. On the way in between the inhibitors, the potential found no hump that lay above both its own top of the reaction and a level 1.1 eV under the gas.", "doubts": ["Some of these results are doubtful; see the notes after them."], "values": [{"quantity": "energy of the saddle, from the layer and the gas apart", "eV": {"r²SCAN+rVV10": -0.49, "HSE06-D3(BJ)": -0.64, "optB88-vdW": -0.5, "rev-vdW-DF2": -0.3, "ωB97M-V": -0.44}, "agreement": "The slab's 5 methods with dispersion agree on the sign, and span 0.34 eV, or 69% of r²SCAN+rVV10's value."}, {"quantity": "barrier, from the bound precursor to the saddle", "eV": {"r²SCAN+rVV10": 0.49, "HSE06-D3(BJ)": 0.5, "optB88-vdW": 0.43, "rev-vdW-DF2": 0.44, "ωB97M-V": 0.58}, "agreement": "The slab's 5 methods with dispersion span 0.15 eV, or 31% of r²SCAN+rVV10's value."}, {"quantity": "reaction energy with all the products on the surface, from the layer and the gas apart", "eV": {"r²SCAN+rVV10": -1.17, "HSE06-D3(BJ)": -1.35, "optB88-vdW": -1.24, "rev-vdW-DF2": -1.03, "ωB97M-V": -1.13}, "agreement": "The slab's 5 methods with dispersion agree on the sign, and span 0.32 eV, or 27% of r²SCAN+rVV10's value."}, {"quantity": "reaction energy with its last product in the gas, from the layer and the gas apart", "eV": {"r²SCAN+rVV10": -0.01, "HSE06-D3(BJ)": 0.09, "optB88-vdW": 0.13, "rev-vdW-DF2": 0.01, "ωB97M-V": 0.08}, "agreement": "The slab's 5 methods with dispersion lie on both sides of zero, and span 0.14 eV."}], "states": [{"state": "the reaction's top", "energy_eV": -0.49, "lengths_Å": {"Mo151–S141": 2.36, "Cl154–Ta81": 3.09, "Mo151–Cl154": 2.59, "S141–Ta81": 3.13}, "height_of_its_Mo_above_the_undisturbed_layer's_highest_heavy_atom_Å": -1.3, "other_changes_among_the_surface's_own_bonds": "Ta62–O82 parted", "bonded_neighbours_Å": {"Ta81": "O79 1.87, O70 1.88, O73 1.89, O82 2.06, O64 2.08, Cl154 3.09, S141 3.13", "S141": "C140 1.82, Mo151 2.36, Ta81 3.13", "Mo151": "O153 1.69, O152 1.72, Cl155 2.29, Cl154 2.59, S141 2.36", "Cl154": "Mo151 2.59, Ta81 3.09"}, "bader_charges_e": {"Ta81": 3.0, "S141": -0.4, "Mo151": 2.39, "Cl154": -0.64}, "gap_eV": {"r²SCAN+rVV10": 1.99, "HSE06-D3(BJ)": 2.74}, "dipole_e_Å": -0.39}, {"state": "the products on the surface", "energy_eV": -1.17, "lengths_Å": {"Mo151–S141": 2.29, "Cl154–Ta81": 2.46, "Mo151–Cl154": 3.03, "S141–Ta81": 4.45}, "height_of_its_Mo_above_the_undisturbed_layer's_highest_heavy_atom_Å": -1.3, "other_changes_among_the_surface's_own_bonds": "Ta62–O82 parted", "bonded_neighbours_Å": {"Ta81": "O79 1.89, O70 1.89, O73 1.93, O64 2.06, O82 2.10, Cl154 2.46", "S141": "C140 1.83, Mo151 2.29", "Mo151": "O153 1.68, O152 1.73, Cl155 2.27, S141 2.29", "Cl154": "Ta81 2.46"}, "bader_charges_e": {"Ta81": 3.01, "S141": -0.31, "Mo151": 2.35, "Cl154": -0.65}, "gap_eV": {"r²SCAN+rVV10": 1.77, "HSE06-D3(BJ)": 2.49}, "dipole_e_Å": 0.02}, {"state": "the surface without what leaves", "energy_eV": -0.01, "lengths_Å": {"Cl154–Ta81": 2.41}, "bonded_neighbours_Å": {"Ta81": "O79 1.85, O70 1.89, O73 1.92, O64 2.06, O82 2.28, Cl154 2.41", "Cl154": "Ta81 2.41"}, "bader_charges_e": {"Ta81": 2.98, "Cl154": -0.64}, "gap_eV": {"r²SCAN+rVV10": 2.06, "HSE06-D3(BJ)": 2.83}, "dipole_e_Å": 0.05}], "positions_Å": {"the reaction's top": "O64 5.69 7.24 15.26; O70 2.89 9.98 14.86; O73 4.75 8.87 13.40; O79 2.95 7.09 14.79; Ta81 4.08 8.55 15.14; O82 5.33 9.68 16.32; C140 5.27 5.68 18.32; S141 4.14 7.05 17.88; Mo151 3.92 8.54 19.70; O152 5.02 9.85 19.57; O153 4.69 7.44 20.72; Cl154 2.53 9.36 17.68; Cl155 2.08 9.02 20.97"}, "notes_on_the_results": {"doubts": ["Its saddle is so flat that the precursor's and the reacting atoms' vibrations show no unstable mode, so it may be only a shoulder."]}}], "rates": {"celsius": [250, 400, 550], "gas_pressure_Pa": 10, "log10_collisions_with_a_site_per_second": [4.2, 4.2, 4.1], "the_whole_molecule": {"vibrations": "estimated", "entropy_of_adsorption_J_per_mol_K_at_400_C_and_1_bar": -208, "desorption": {"log10_prefactor_per_second_at_400_C": 18.8, "arrhenius_activation_energy_eV_at_400_C": {"r²SCAN+rVV10": 0.97, "optB88-vdW": 0.9, "HSE06-D3(BJ)": 1.12, "ωB97M-V": 1.0}, "log10_rate_constant_per_second": {"r²SCAN+rVV10": [9.5, 11.6, 12.9], "rev-vdW-DF2": [11.8, "at once", "at once"], "optB88-vdW": [10.1, 12.1, "at once"], "HSE06-D3(BJ)": [8.0, 10.4, 12.0], "ωB97M-V": [9.2, 11.4, 12.7], "spread": [3.8, null, null]}}, "log10_share_of_sites_taken_if_it_did_not_react": {"r²SCAN+rVV10": [-5.3, -7.4, -8.8], "rev-vdW-DF2": [-7.6, -9.2, -10.3], "optB88-vdW": [-5.9, -7.9, -9.2], "HSE06-D3(BJ)": [-3.8, -6.3, -7.8], "ωB97M-V": [-5.0, -7.2, -8.6], "spread": [3.8, 2.9, 2.5]}}, "reactions": [{"equation": "O–H* + MoO₂Cl₂ → O–MoO₂Cl* + HCl"}, {"equation": "[C₄H₉S]* + MoO₂Cl₂ → Cl* + [C₄H₉S]MoO₂Cl, where the inhibitor's group is in square brackets", "vibrations": "estimated", "over_its_transition_state_from_the_bound_molecule": {"log10_prefactor_per_second_at_400_C": 13.2, "arrhenius_activation_energy_eV_at_400_C": {"r²SCAN+rVV10": 0.55, "rev-vdW-DF2": 0.5, "optB88-vdW": 0.49, "HSE06-D3(BJ)": 0.56, "ωB97M-V": 0.63}, "log10_rate_constant_per_second": {"r²SCAN+rVV10": [7.9, 9.1, 9.9], "rev-vdW-DF2": [8.4, 9.5, 10.2], "optB88-vdW": [8.6, 9.6, 10.3], "HSE06-D3(BJ)": [7.8, 9.0, 9.8], "ωB97M-V": [7.1, 8.5, 9.3], "spread": [1.5, 1.1, 1.0]}}, "log10_reverse_rate_constant_per_second": {"r²SCAN+rVV10": [6.1, 7.7, 8.7], "rev-vdW-DF2": [5.6, 7.3, 8.4], "optB88-vdW": [5.5, 7.2, 8.3], "HSE06-D3(BJ)": [5.9, 7.5, 8.5], "ωB97M-V": [6.1, 7.6, 8.7], "spread": [0.6, 0.5, 0.4]}, "desorption_of_its_by_product": {"log10_prefactor_per_second_at_400_C": 20.4, "arrhenius_activation_energy_eV_at_400_C": {"r²SCAN+rVV10": 1.14, "rev-vdW-DF2": 1.02, "optB88-vdW": 1.36, "HSE06-D3(BJ)": 1.41, "ωB97M-V": 1.19}, "log10_rate_constant_per_second": {"r²SCAN+rVV10": [9.4, 11.9, "at once"], "rev-vdW-DF2": [10.6, 12.8, "at once"], "optB88-vdW": [7.4, 10.3, 12.1], "HSE06-D3(BJ)": [6.8, 9.9, 11.8], "ωB97M-V": [9.0, 11.5, 13.1], "spread": [3.8, 2.9, null]}}, "log10_chance_that_a_colliding_molecule_reacts_before_it_leaves": {"r²SCAN+rVV10": [-1.6, -2.5, -3.0], "rev-vdW-DF2": [-3.4, -3.9, -4.2], "optB88-vdW": [-1.6, -2.5, -3.0], "HSE06-D3(BJ)": [-0.4, -1.4, -2.2], "ωB97M-V": [-2.1, -2.9, -3.4], "spread": [3.0, 2.5, 2.0]}, "log10_rate_per_site_per_second_if_it_were_the_only_reaction": {"r²SCAN+rVV10": [2.6, 1.7, 1.1], "rev-vdW-DF2": [0.8, 0.2, -0.1], "optB88-vdW": [2.7, 1.7, 1.1], "HSE06-D3(BJ)": [3.8, 2.7, 2.0], "ωB97M-V": [2.1, 1.3, 0.7], "spread": [3.0, 2.5, 2.1]}}]}}, "on_the_layer_with_one_molecule_missing": {"doubts": ["Some of these results are doubtful; see the notes after them."], "the_layer_alone": {"room_above_the_roomiest_site_Å": 3.5, "gap_eV": {"r²SCAN+rVV10": 2.08, "HSE06-D3(BJ)": 2.84}, "band_edges_from_the_vacuum_eV": {"r²SCAN+rVV10": {"highest_filled": -5.36, "lowest_empty": -3.29}, "HSE06-D3(BJ)": {"highest_filled": -5.83, "lowest_empty": -2.99}}, "dipole_e_Å": 0.14}, "binding": {"value": {"quantity": "adsorption energy of the whole precursor, which is negative where it binds", "eV": {"r²SCAN+rVV10": -0.98, "HSE06-D3(BJ)": -1.12, "optB88-vdW": -0.99, "rev-vdW-DF2": -0.72}, "agreement": "The slab's 4 methods with dispersion agree on the sign, and span 0.40 eV, or 41% of r²SCAN+rVV10's value."}, "held_by": "bonding of its Mo to the face's O and hydrogen bonding of its O to the face's H", "shortest_distances_Å": {"its O to the face's H": 1.6, "its Mo to the face's O": 2.22}, "height_of_its_Mo_above_the_undisturbed_layer's_highest_heavy_atom_Å": -3.8, "bader_charge_of_the_bound_molecule_e": -0.14}, "reactions": [{"sort": "exchange of its Cl with the face's O–H", "equation": "O–H* + MoO₂Cl₂ → O–MoO₂Cl* + HCl"}, {"sort": "addition of the face's O–H to its oxo ligand", "equation": "O–H* + MoO₂Cl₂ → O–MoOCl₂(OH)*", "outcome": "Its products didn't keep their bonds as DFT relaxed them."}, {"sort": "an attack at the S that anchors the inhibitor, with a ligand going to the face's Ta", "equation": "[C₄H₉S]* + MoO₂Cl₂ → Cl* + [C₄H₉S]MoO₂Cl"}], "rates": {"celsius": [250, 400, 550], "gas_pressure_Pa": 10, "log10_collisions_with_a_site_per_second": [4.2, 4.2, 4.1], "the_whole_molecule": {"vibrations": "estimated", "entropy_of_adsorption_J_per_mol_K_at_400_C_and_1_bar": -184, "desorption": {"log10_prefactor_per_second_at_400_C": 17.6, "arrhenius_activation_energy_eV_at_400_C": {"r²SCAN+rVV10": 0.99, "rev-vdW-DF2": 0.72, "optB88-vdW": 0.99, "HSE06-D3(BJ)": 1.13}, "log10_rate_constant_per_second": {"r²SCAN+rVV10": [8.0, 10.2, 11.5], "rev-vdW-DF2": [10.6, 12.1, 13.1], "optB88-vdW": [8.0, 10.1, 11.5], "HSE06-D3(BJ)": [6.7, 9.1, 10.6], "spread": [3.9, 3.0, 2.5]}}, "log10_share_of_sites_taken_if_it_did_not_react": {"r²SCAN+rVV10": [-3.8, -6.0, -7.4], "rev-vdW-DF2": [-6.3, -8.0, -9.0], "optB88-vdW": [-3.7, -6.0, -7.3], "HSE06-D3(BJ)": [-2.5, -5.0, -6.5], "spread": [3.8, 3.0, 2.5]}}, "reactions": [{"equation": "O–H* + MoO₂Cl₂ → O–MoO₂Cl* + HCl"}, {"equation": "[C₄H₉S]* + MoO₂Cl₂ → Cl* + [C₄H₉S]MoO₂Cl, where the inhibitor's group is in square brackets", "vibrations": "calculated and estimated", "over_its_transition_state_from_the_bound_molecule": {"log10_prefactor_per_second_at_400_C": 12.9, "arrhenius_activation_energy_eV_at_400_C": {"r²SCAN+rVV10": 0.54, "rev-vdW-DF2": 0.39, "optB88-vdW": 0.42, "HSE06-D3(BJ)": 0.49}, "log10_rate_constant_per_second": {"r²SCAN+rVV10": [7.6, 8.8, 9.5], "rev-vdW-DF2": [9.2, 10.0, 10.5], "optB88-vdW": [8.8, 9.7, 10.3], "HSE06-D3(BJ)": [8.2, 9.2, 9.9], "spread": [1.6, 1.2, 1.0]}}, "log10_reverse_rate_constant_per_second": {"r²SCAN+rVV10": [7.5, 8.8, 9.6], "rev-vdW-DF2": [8.3, 9.4, 10.1], "optB88-vdW": [8.3, 9.4, 10.1], "HSE06-D3(BJ)": [7.7, 8.9, 9.7], "spread": [0.8, 0.6, 0.5]}, "desorption_of_its_by_product": {"log10_prefactor_per_second_at_400_C": 19.5, "arrhenius_activation_energy_eV_at_400_C": {"r²SCAN+rVV10": 1.04, "optB88-vdW": 1.16, "HSE06-D3(BJ)": 1.26}, "log10_rate_constant_per_second": {"r²SCAN+rVV10": [9.5, 11.8, 13.2], "rev-vdW-DF2": [11.8, "at once", "at once"], "optB88-vdW": [8.4, 10.9, 12.5], "HSE06-D3(BJ)": [7.3, 10.1, 11.8], "spread": [4.5, null, null]}}, "log10_chance_that_a_colliding_molecule_reacts_before_it_leaves": {"r²SCAN+rVV10": [-0.5, -1.4, -2.0], "rev-vdW-DF2": [-1.4, -2.2, -2.6], "optB88-vdW": [-0.1, -0.6, -1.2], "HSE06-D3(BJ)": [0.0, -0.3, -0.8], "spread": [1.4, 1.9, 1.8]}, "log10_rate_per_site_per_second_if_it_were_the_only_reaction": {"r²SCAN+rVV10": [3.7, 2.8, 2.1], "rev-vdW-DF2": [2.8, 2.0, 1.5], "optB88-vdW": [4.1, 3.6, 2.9], "HSE06-D3(BJ)": [4.2, 3.9, 3.3], "spread": [1.4, 1.9, 1.8]}}]}, "notes_on_the_results": {"doubts": ["D3's coefficients for Mo switch near these structures, by a step of about 0.12 eV for each such atom, so HSE06-D3(BJ)'s values are less sure."]}}, "run_times": ["annealing of the layer with the learned potential PET-MAD and D3(BJ), 2 runs (138 to 150 atoms): 360 to 616 s each on 16 vCPUs (AMD EPYC, Intel Xeon).", "search for the precursor's poses on the layer with the learned potential PET-MAD and D3(BJ), 2 runs (143 to 155 atoms): 1,078 to 1,417 s each on 16 vCPUs (AMD EPYC).", "search for the precursor's reaction in the layer with the learned potential PET-MAD and D3(BJ), 6 runs (143 to 155 atoms): 2,137 to 4,135 s each on 16 vCPUs (AMD EPYC, Intel Xeon).", "r²SCAN+rVV10 relaxation of a molecule in the DFT code, with the learned potential PET-MAD choosing the steps, 4 runs (2 to 18 atoms): 15 to 92 s each on 8 vCPUs (AMD EPYC).", "r²SCAN+rVV10 single point of a molecule in the DFT code, with a search for lower electronic states, 4 runs (2 to 18 atoms): 16 to 107 s each on 8 vCPUs (AMD EPYC).", "r²SCAN+rVV10 relaxation, with the learned potential PET-MAD choosing the steps, 23 runs (125 to 155 atoms): 32 to 252 s each on 16 vCPUs (AMD EPYC, Intel Xeon).", "anneals by molecular dynamics, and relaxations with a learned potential, and not DFT, 8 runs (143 to 155 atoms): 140 to 187 s each on one shared H100.", "r²SCAN+rVV10 single point, with a search for lower electronic states, 18 runs (125 to 155 atoms): 150 to 298 s each on 16 vCPUs (AMD EPYC, Intel Xeon).", "r²SCAN+rVV10 search for a saddle in the DFT code, with the learned potential PET-MAD choosing the steps, 9 runs (143 to 155 atoms): 134 to 1,527 s each on 16 vCPUs (AMD EPYC).", "rev-vdW-DF2 single point, with a search for lower electronic states, 2 runs (138 to 150 atoms): 73 to 75 s each on 16 vCPUs (AMD EPYC).", "optB88-vdW single point, with a search for lower electronic states, 2 runs (138 to 150 atoms): 76 to 108 s each on 16 vCPUs (AMD EPYC).", "HSE06-D3(BJ) single point, with a search for lower electronic states, 2 runs (138 to 150 atoms): 21 to 23 s each on one H200.", "ωB97M-V single point, with a search for lower electronic states (150 atoms): 51 s on one H200.", "rev-vdW-DF2 single point of a molecule in the DFT code, with a search for lower electronic states, 4 runs (2 to 18 atoms): 15 to 62 s each on 8 vCPUs (AMD EPYC).", "optB88-vdW single point of a molecule in the DFT code, with a search for lower electronic states, 4 runs (2 to 18 atoms): 11 to 64 s each on 8 vCPUs (AMD EPYC).", "HSE06-D3(BJ) single point of a molecule in the DFT code, with a search for lower electronic states, 2 runs (2 to 5 atoms): 14 to 23 s each on 8 vCPUs (AMD EPYC).", "ωB97M-V single point of a molecule in the DFT code, with a search for lower electronic states, 2 runs (2 to 5 atoms): 35 to 38 s each on 8 vCPUs (AMD EPYC).", "HSE06-D3(BJ) single point of a molecule in the DFT code, with a search for lower electronic states, 2 runs (18 atoms): 11 to 13 s each on one H200.", "ωB97M-V single point of a molecule in the DFT code, with a search for lower electronic states (18 atoms): 19 s on one H100.", "rev-vdW-DF2 single points on 7 structures in the DFT code, with a search for lower electronic states (155 atoms): 764 s on 16 vCPUs (AMD EPYC).", "optB88-vdW single points on 7 structures in the DFT code, with a search for lower electronic states (155 atoms): 666 s on 16 vCPUs (AMD EPYC).", "HSE06-D3(BJ) single points on 7 structures in the DFT code, with a search for lower electronic states (155 atoms): 158 s on one H100.", "ωB97M-V single points on 7 structures in the DFT code, with a search for lower electronic states (155 atoms): 415 s on one H100.", "r²SCAN+rVV10 force constants by finite differences in the DFT code, 6 runs (138 to 155 atoms): 81 to 1,287 s each on 16 vCPUs (AMD EPYC, Intel Xeon).", "r²SCAN+rVV10 force constants by finite differences in the DFT code (5 atoms): 143 s on 8 vCPUs (AMD EPYC).", "rev-vdW-DF2 single points on 9 structures in the DFT code, with a search for lower electronic states (143 atoms): 732 s on 16 vCPUs (AMD EPYC).", "optB88-vdW single points on 9 structures in the DFT code, with a search for lower electronic states (143 atoms): 707 s on 16 vCPUs (AMD EPYC).", "HSE06-D3(BJ) single points on 9 structures in the DFT code, with a search for lower electronic states (143 atoms): 171 s on one H200."]}